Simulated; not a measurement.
{"formula": "FeTiSbO6", "space_group": "P4_2nm", "property": "effective masses", "method": {"name": "r²SCAN+U without spin–orbit coupling or phonons, as the bare bands' conductivity masses, averaged over each edge's carriers at 300 K", "program": "The DFT code and BoltzTraP2 26.3.1", "known_error": "We have no test on magnets, whose masses depend strongly on the functional and the U."}, "notes": ["A carrier's mass is the harmonic mean over directions.", "The distance to the next band is the least at one k-point, among the states within 0.1 eV of the edge.", "The masses are averaged over magnetic domains.", "The moments are held in their order, which a real crystal may have lost at 300 K. Another order, even of nearly the same energy, can halve or double a heavy mass.", "These masses can depend strongly on the U, and with the same U two codes differed by a quarter in one of our tests. Real carriers in such a crystal may hop as small polarons, which are left out.", "The remaining notes are on the crystal's structure and ground state.", "In our tests on oxides, the gap in r²SCAN with a U missed measured ones by 0.5 eV on average, and was about as often too wide as too narrow.", "r²SCAN+U can choose the wrong magnetic order, or give one to a crystal that really has none."], "values": {"electron_mass_mₑ": 2.4, "electron_masses_by_direction_mₑ": {"in the ab plane": 12, "along c": 0.94}, "electron_density_of_states_mass_mₑ": 4.0, "effective_density_of_conduction_states_at_300_K_per_cm3": 2e+20, "distance_to_the_next_conduction_band_of_its_spin_eV": 0.22, "hole_mass_mₑ": 1.7, "hole_masses_by_direction_mₑ": {"in the ab plane": 1.6, "along c": 2.1}, "hole_density_of_states_mass_mₑ": 1.7, "effective_density_of_valence_states_at_300_K_per_cm3": 5.5e+19, "distance_to_the_next_valence_band_of_its_spin_eV": 0.29}, "structure": {"cell": {"a": 4.633, "c": 9.134}, "sites": [["Fe", "2a", 0, 0, 0], ["Ti", "2a", 0, 0, 0.3304], ["Sb", "2a", 0, 0, 0.6666], ["O", "4c", 0.1919, 0.1919, 0.4989], ["O", "4c", 0.1963, 0.1963, 0.171], ["O", "4c", 0.1983, 0.1983, 0.8299]], "relaxed_in": "r²SCAN+U (U = 2.5 eV on Fe and 1.4 eV on Ti)", "starting_structure": "a calculated one from the Materials Project"}, "ground_state": {"method": "r²SCAN+U", "program": "dft", "energy_above_hull_meV_per_atom": 6, "magnetic_order": "antiferromagnetic"}, "notes_on_the_results": {"notes": ["The magnetic cell is twice as large as the crystal's primitive cell. That folds the bands, so the next band can be the same one, brought from another wavevector."]}, "run_times": {"this_property": ["r²SCAN+U single point with band energies, 6 runs (36 atoms, 96 k-points, spin-polarised): from 84 s (bands at 26 k-points) to 6.7 min (bands at 320 k-points) on 16 vCPUs (AMD EPYC), summing to 26 min.", "BoltzTraP2, band interpolation and Boltzmann transport (36 atoms, 20 bands, 591 irreducible k-points): 26 s on 4 vCPUs (Intel Xeon).", "Together these used 6.9 vCPU-hours."]}}